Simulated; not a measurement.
{"formula": "K3PdHS2O6Cl2", "space_group": "Cmc2_1", "property": "infrared spectrum", "method": {"name": "r²SCAN, from the harmonic vibrations at Γ and the Born charges", "program": "dft", "known_error": "In our tests of r²SCAN on 200 measured infrared and Raman lines of 41 crystals, half of the frequencies were within 1.6% and nine in ten within 7%, soft ones worst, but no intensity was compared with a measurement."}, "notes": ["By symmetry, the optical modes are 21A2, seen in Raman spectra alone; and 23A1 + 20B1 + 23B2, seen in both Raman and infrared spectra.", "Only a few kinds of bond are examined in naming a mode's motion, so it may also stretch others.", "The lines are at their harmonic, transverse frequencies, and a negative one is imaginary. Stability away from Γ wasn't calculated. Intensities are areas, averaged over directions and for a mole of the formula as it's written. A relative one has the largest as 100, and is null where symmetry forbids the line. Brackets give the direction of the field that is absorbed. Only the main shares of the kinetic energy are given.", "The remaining notes are on the crystal's structure and ground state.", "In our tests on compounds of Rh, Ir, Pd, Pt or Au with oxygen or a halogen, the gap in r²SCAN was typically 30 to 50% narrower than HSE06's, which may itself be too wide."], "caution": "Some of these results are doubtful; see the notes after them.", "structure": {"cell": {"a": 15.113, "b": 10.405, "c": 7.034}, "sites": [["K", "4a", 0, 0.1226, 0], ["K", "8b", 0.2232, 0.3571, 0.1813], ["Pd", "4a", 0, 0.2495, 0.5257], ["H", "4a", 0, 0.4924, 0.7517], ["S", "8b", 0.1091, 0.3544, 0.6822], ["Cl", "8b", 0.1119, 0.1191, 0.3752], ["O", "8b", 0.0787, 0.4882, 0.7459], ["O", "8b", 0.1286, 0.2763, 0.8534], ["O", "8b", 0.1897, 0.3745, 0.5691]], "relaxed_in": "r²SCAN", "starting_structure": "a calculated one from the Materials Project"}, "values": {"infrared_active_lines": 66, "strongest_line_cm-1": null, "as_calculated_for_the_unstable_structure": {"strongest_line_cm-1": 1008, "its_intensity_km_per_mol": 1302, "total_intensity_km_per_mol": 6988, "highest_polar_longitudinal_frequency_cm-1": 1577, "lines": [{"frequency_cm-1": -540, "symmetry": "A2", "relative_intensity": null, "raman_active": true, "kinetic_energy": "H 57%, S 23%, O 18%", "motion": "stretches O–H antisymmetrically"}, {"frequency_cm-1": -486, "symmetry": "B1 (∥ a)", "relative_intensity": 69, "raman_active": true, "kinetic_energy": "H 49%, S 25%, O 23%"}, {"frequency_cm-1": 53, "symmetry": "A1 (∥ c)", "relative_intensity": 0, "raman_active": true, "kinetic_energy": "O 46%, K 21%, S 18%"}, {"frequency_cm-1": 53, "symmetry": "A2", "relative_intensity": null, "raman_active": true, "kinetic_energy": "O 35%, K 26%, S 16%"}, {"frequency_cm-1": 55, "symmetry": "B1 (∥ a)", "relative_intensity": 0, "raman_active": true, "kinetic_energy": "O 43%, K 30%, S 15%"}, {"frequency_cm-1": 57, "symmetry": "A1 (∥ c)", "relative_intensity": 0, "raman_active": true, "kinetic_energy": "Cl 34%, Pd 29%, K 18%"}, {"frequency_cm-1": 60, "symmetry": "B2 (∥ b)", "relative_intensity": 0, "raman_active": true, "kinetic_energy": "Pd 40%, O 19%"}, {"frequency_cm-1": 63, "symmetry": "A2", "relative_intensity": null, "raman_active": true, "kinetic_energy": "K 30%, O 29%, Cl 17%"}, {"frequency_cm-1": 74, "symmetry": "B2 (∥ b)", "relative_intensity": 1, "raman_active": true, "kinetic_energy": "K 47%, O 37%"}, {"frequency_cm-1": 74, "symmetry": "B1 (∥ a)", "relative_intensity": 0, "raman_active": true, "kinetic_energy": "O 60%, S 16%, K 15%"}, {"frequency_cm-1": 79, "symmetry": "A1 (∥ c)", "relative_intensity": 0, "raman_active": true, "kinetic_energy": "K 84%"}, {"frequency_cm-1": 79, "symmetry": "A2", "relative_intensity": null, "raman_active": true, "kinetic_energy": "K 57%, Cl 26%"}, {"frequency_cm-1": 86, "symmetry": "A2", "relative_intensity": null, "raman_active": true, "kinetic_energy": "O 30%, K 27%, Cl 26%"}, {"frequency_cm-1": 87, "symmetry": "B2 (∥ b)", "relative_intensity": 2, "raman_active": true, "kinetic_energy": "O 38%, K 35%"}, {"frequency_cm-1": 89, "symmetry": "A2", "relative_intensity": null, "raman_active": true, "kinetic_energy": "O 48%, K 39%"}, {"frequency_cm-1": 92, "symmetry": "B1 (∥ a)", "relative_intensity": 1, "raman_active": true, "kinetic_energy": "K 36%, O 29%, Cl 23%"}, {"frequency_cm-1": 97, "symmetry": "A1 (∥ c)", "relative_intensity": 2, "raman_active": true, "kinetic_energy": "K 68%, O 19%"}, {"frequency_cm-1": 99, "symmetry": "A2", "relative_intensity": null, "raman_active": true, "kinetic_energy": "O 37%, K 33%, Cl 20%"}, {"frequency_cm-1": 104, "symmetry": "B1 (∥ a)", "relative_intensity": 0, "raman_active": true, "kinetic_energy": "Cl 49%, K 27%, O 20%"}, {"frequency_cm-1": 106, "symmetry": "B1 (∥ a)", "relative_intensity": 2, "raman_active": true, "kinetic_energy": "K 51%, Cl 33%"}, {"frequency_cm-1": 108, "symmetry": "B2 (∥ b)", "relative_intensity": 0, "raman_active": true, "kinetic_energy": "K 78%"}, {"frequency_cm-1": 108, "symmetry": "A1 (∥ c)", "relative_intensity": 2, "raman_active": true, "kinetic_energy": "K 53%, Pd 29%"}, {"frequency_cm-1": 112, "symmetry": "B2 (∥ b)", "relative_intensity": 0, "raman_active": true, "kinetic_energy": "K 56%, Cl 26%"}, {"frequency_cm-1": 117, "symmetry": "A1 (∥ c)", "relative_intensity": 1, "raman_active": true, "kinetic_energy": "K 53%, O 36%"}, {"frequency_cm-1": 121, "symmetry": "B2 (∥ b)", "relative_intensity": 0, "raman_active": true, "kinetic_energy": "K 51%, O 23%, Pd 20%"}, {"frequency_cm-1": 122, "symmetry": "B1 (∥ a)", "relative_intensity": 0, "raman_active": true, "kinetic_energy": "K 79%"}, {"frequency_cm-1": 127, "symmetry": "A2", "relative_intensity": null, "raman_active": true, "kinetic_energy": "K 55%, Cl 25%, O 16%"}, {"frequency_cm-1": 130, "symmetry": "B2 (∥ b)", "relative_intensity": 0, "raman_active": true, "kinetic_energy": "K 54%, Cl 24%"}, {"frequency_cm-1": 139, "symmetry": "A1 (∥ c)", "relative_intensity": 0, "raman_active": true, "kinetic_energy": "K 52%, Cl 36%"}, {"frequency_cm-1": 145, "symmetry": "B1 (∥ a)", "relative_intensity": 1, "raman_active": true, "kinetic_energy": "O 41%, K 33%"}, {"frequency_cm-1": 146, "symmetry": "B2 (∥ b)", "relative_intensity": 3, "raman_active": true, "kinetic_energy": "K 76%"}, {"frequency_cm-1": 147, "symmetry": "A1 (∥ c)", "relative_intensity": 1, "raman_active": true, "kinetic_energy": "K 78%"}, {"frequency_cm-1": 149, "symmetry": "A2", "relative_intensity": null, "raman_active": true, "kinetic_energy": "K 58%, Cl 20%"}, {"frequency_cm-1": 156, "symmetry": "A2", "relative_intensity": null, "raman_active": true, "kinetic_energy": "K 47%, Cl 24%, O 20%"}, {"frequency_cm-1": 160, "symmetry": "B1 (∥ a)", "relative_intensity": 2, "raman_active": true, "kinetic_energy": "K 52%, Cl 37%"}, {"frequency_cm-1": 163, "symmetry": "A1 (∥ c)", "relative_intensity": 5, "raman_active": true, "kinetic_energy": "O 36%, K 25%, Cl 22%"}, {"frequency_cm-1": 167, "symmetry": "B2 (∥ b)", "relative_intensity": 7, "raman_active": true, "kinetic_energy": "K 41%, O 30%, Cl 17%"}, {"frequency_cm-1": 168, "symmetry": "A2", "relative_intensity": null, "raman_active": true, "kinetic_energy": "Cl 45%, O 24%, K 19%"}, {"frequency_cm-1": 176, "symmetry": "B1 (∥ a)", "relative_intensity": 5, "raman_active": true, "kinetic_energy": "K 41%, Cl 29%, O 19%"}, {"frequency_cm-1": 182, "symmetry": "B2 (∥ b)", "relative_intensity": 0, "raman_active": true, "kinetic_energy": "Cl 72%"}, {"frequency_cm-1": 184, "symmetry": "A1 (∥ c)", "relative_intensity": 2, "raman_active": true, "kinetic_energy": "Cl 68%, K 16%"}, {"frequency_cm-1": 213, "symmetry": "A1 (∥ c)", "relative_intensity": 0, "raman_active": true, "kinetic_energy": "O 36%, Cl 36%, S 16%"}, {"frequency_cm-1": 214, "symmetry": "B2 (∥ b)", "relative_intensity": 0, "raman_active": true, "kinetic_energy": "O 36%, Cl 32%, S 16%"}, {"frequency_cm-1": 217, "symmetry": "A2", "relative_intensity": null, "raman_active": true, "kinetic_energy": "Cl 43%, O 34%, S 16%"}, {"frequency_cm-1": 222, "symmetry": "B1 (∥ a)", "relative_intensity": 0, "raman_active": true, "kinetic_energy": "O 38%, Cl 35%, S 18%"}, {"frequency_cm-1": 236, "symmetry": "A1 (∥ c)", "relative_intensity": 1, "raman_active": true, "kinetic_energy": "O 64%, Pd 15%", "motion": "bends HS₂O₆ groups"}, {"frequency_cm-1": 241, "symmetry": "B2 (∥ b)", "relative_intensity": 0, "raman_active": true, "kinetic_energy": "O 69%, S 19%", "motion": "bends HS₂O₆ groups"}, {"frequency_cm-1": 245, "symmetry": "A2", "relative_intensity": null, "raman_active": true, "kinetic_energy": "O 83%", "motion": "bends HS₂O₆ groups"}, {"frequency_cm-1": 245, "symmetry": "B1 (∥ a)", "relative_intensity": 0, "raman_active": true, "kinetic_energy": "O 85%", "motion": "bends HS₂O₆ groups"}, {"frequency_cm-1": 251, "symmetry": "A1 (∥ c)", "relative_intensity": 0, "raman_active": true, "kinetic_energy": "O 47%, Cl 24%, S 19%"}, {"frequency_cm-1": 252, "symmetry": "B2 (∥ b)", "relative_intensity": 0, "raman_active": true, "kinetic_energy": "O 44%, Cl 32%"}, {"frequency_cm-1": 268, "symmetry": "B1 (∥ a)", "relative_intensity": 11, "raman_active": true, "kinetic_energy": "Pd 38%, Cl 36%", "motion": "stretches Pd–Cl"}, {"frequency_cm-1": 270, "symmetry": "A2", "relative_intensity": null, "raman_active": true, "kinetic_energy": "Pd 35%, O 27%, Cl 25%", "motion": "stretches Pd–Cl"}, {"frequency_cm-1": 283, "symmetry": "B2 (∥ b)", "relative_intensity": 4, "raman_active": true, "kinetic_energy": "Pd 44%, O 27%, Cl 25%", "motion": "stretches Pd–Cl"}, {"frequency_cm-1": 287, "symmetry": "A1 (∥ c)", "relative_intensity": 2, "raman_active": true, "kinetic_energy": "Pd 41%, O 28%, Cl 26%", "motion": "stretches Pd–Cl"}, {"frequency_cm-1": 314, "symmetry": "A2", "relative_intensity": null, "raman_active": true, "kinetic_energy": "O 74%", "motion": "bends HS₂O₆ groups"}, {"frequency_cm-1": 315, "symmetry": "B1 (∥ a)", "relative_intensity": 3, "raman_active": true, "kinetic_energy": "O 78%", "motion": "bends HS₂O₆ groups"}, {"frequency_cm-1": 431, "symmetry": "A1 (∥ c)", "relative_intensity": 0, "raman_active": true, "kinetic_energy": "O 81%, S 17%", "motion": "bends HS₂O₆ groups"}, {"frequency_cm-1": 439, "symmetry": "B2 (∥ b)", "relative_intensity": 1, "raman_active": true, "kinetic_energy": "O 81%, S 17%", "motion": "bends HS₂O₆ groups"}, {"frequency_cm-1": 478, "symmetry": "B1 (∥ a)", "relative_intensity": 0, "raman_active": true, "kinetic_energy": "O 80%, S 19%", "motion": "bends HS₂O₆ groups"}, {"frequency_cm-1": 485, "symmetry": "A2", "relative_intensity": null, "raman_active": true, "kinetic_energy": "O 81%, S 18%", "motion": "bends HS₂O₆ groups"}, {"frequency_cm-1": 494, "symmetry": "A1 (∥ c)", "relative_intensity": 2, "raman_active": true, "kinetic_energy": "O 80%, S 17%", "motion": "bends HS₂O₆ groups"}, {"frequency_cm-1": 494, "symmetry": "B2 (∥ b)", "relative_intensity": 2, "raman_active": true, "kinetic_energy": "O 79%, S 18%", "motion": "bends HS₂O₆ groups"}, {"frequency_cm-1": 527, "symmetry": "B1 (∥ a)", "relative_intensity": 4, "raman_active": true, "kinetic_energy": "O 83%, S 16%", "motion": "bends HS₂O₆ groups"}, {"frequency_cm-1": 528, "symmetry": "A2", "relative_intensity": null, "raman_active": true, "kinetic_energy": "O 86%", "motion": "bends HS₂O₆ groups"}, {"frequency_cm-1": 573, "symmetry": "B2 (∥ b)", "relative_intensity": 0, "raman_active": true, "kinetic_energy": "O 69%, S 31%", "motion": "bends HS₂O₆ groups"}, {"frequency_cm-1": 574, "symmetry": "A1 (∥ c)", "relative_intensity": 4, "raman_active": true, "kinetic_energy": "O 69%, S 31%", "motion": "bends HS₂O₆ groups"}, {"frequency_cm-1": 679, "symmetry": "A2", "relative_intensity": null, "raman_active": true, "kinetic_energy": "O 68%, S 30%", "motion": "bends HS₂O₆ groups"}, {"frequency_cm-1": 693, "symmetry": "B1 (∥ a)", "relative_intensity": 55, "raman_active": true, "kinetic_energy": "O 72%, S 26%", "motion": "bends HS₂O₆ groups"}, {"frequency_cm-1": 740, "symmetry": "B2 (∥ b)", "relative_intensity": 16, "raman_active": true, "kinetic_energy": "O 72%, S 27%", "motion": "stretches O–H symmetrically"}, {"frequency_cm-1": 744, "symmetry": "A1 (∥ c)", "relative_intensity": 6, "raman_active": true, "kinetic_energy": "O 72%, S 27%"}, {"frequency_cm-1": 980, "symmetry": "A1 (∥ c)", "relative_intensity": 18, "raman_active": true, "kinetic_energy": "O 78%, S 21%", "motion": "stretches S–O"}, {"frequency_cm-1": 981, "symmetry": "B2 (∥ b)", "relative_intensity": 30, "raman_active": true, "kinetic_energy": "O 78%, S 21%", "motion": "stretches S–O"}, {"frequency_cm-1": 998, "symmetry": "A2", "relative_intensity": null, "raman_active": true, "kinetic_energy": "O 72%, S 22%", "motion": "stretches S–O symmetrically"}, {"frequency_cm-1": 1008, "symmetry": "B1 (∥ a)", "relative_intensity": 100, "raman_active": true, "kinetic_energy": "O 74%, S 23%", "motion": "stretches S–O symmetrically"}, {"frequency_cm-1": 1037, "symmetry": "A1 (∥ c)", "relative_intensity": 6, "raman_active": true, "kinetic_energy": "H 97%", "motion": "bends HS₂O₆ groups"}, {"frequency_cm-1": 1069, "symmetry": "B2 (∥ b)", "relative_intensity": 5, "raman_active": true, "kinetic_energy": "H 82%", "motion": "bends HS₂O₆ groups"}, {"frequency_cm-1": 1085, "symmetry": "B2 (∥ b)", "relative_intensity": 21, "raman_active": true, "kinetic_energy": "O 56%, S 31%", "motion": "stretches S–O symmetrically"}, {"frequency_cm-1": 1094, "symmetry": "A1 (∥ c)", "relative_intensity": 11, "raman_active": true, "kinetic_energy": "O 63%, S 37%", "motion": "stretches S–O"}, {"frequency_cm-1": 1147, "symmetry": "A2", "relative_intensity": null, "raman_active": true, "kinetic_energy": "O 56%, S 42%", "motion": "stretches S–O antisymmetrically"}, {"frequency_cm-1": 1156, "symmetry": "A1 (∥ c)", "relative_intensity": 44, "raman_active": true, "kinetic_energy": "O 58%, S 41%", "motion": "stretches S–O antisymmetrically"}, {"frequency_cm-1": 1159, "symmetry": "B1 (∥ a)", "relative_intensity": 22, "raman_active": true, "kinetic_energy": "O 58%, S 42%", "motion": "stretches S–O antisymmetrically"}, {"frequency_cm-1": 1167, "symmetry": "B2 (∥ b)", "relative_intensity": 7, "raman_active": true, "kinetic_energy": "O 57%, S 41%", "motion": "stretches S–O antisymmetrically"}, {"frequency_cm-1": 1216, "symmetry": "A2", "relative_intensity": null, "raman_active": true, "kinetic_energy": "O 38%, S 32%, H 30%", "motion": "stretches S–O"}, {"frequency_cm-1": 1259, "symmetry": "B1 (∥ a)", "relative_intensity": 30, "raman_active": true, "kinetic_energy": "H 42%, O 30%, S 28%"}, {"frequency_cm-1": 1564, "symmetry": "A1 (∥ c)", "relative_intensity": 4, "raman_active": true, "kinetic_energy": "H 97%", "motion": "bends HS₂O₆ groups"}, {"frequency_cm-1": 1573, "symmetry": "B2 (∥ b)", "relative_intensity": 16, "raman_active": true, "kinetic_energy": "H 96%", "motion": "bends HS₂O₆ groups"}]}}, "ground_state": {"method": "r²SCAN", "program": "dft", "energy_above_hull_meV_per_atom": 62, "magnetic_order": "none"}, "notes_on_the_results": {"notes": ["No line or strength counts as a value, since the structure is unstable.", "The Born charges, as means over directions and each element's atoms, are 1.24 for K, 0.38 for Pd, 0.69 for H, 2.91 for S, −0.96 for Cl and −1.45 for O. A line's dipole needn't follow from the mean Born charges, since their principal values run from 0.78 to 1.62 for K, from −0.08 to 0.69 for Pd, from 0.24 to 1.41 for H, from −1.61 to −0.58 for Cl and from −2.37 to −0.67 for O.", "An imaginary frequency means that in r²SCAN the crystal would distort along that vibration. Moving the atoms along the vibration at 540i cm⁻¹ would lower the space group to P2_1.", "A proton lies in a short hydrogen bond, which harmonic vibrations describe poorly."]}, "run_times": {"this_property": ["r²SCAN DFPT Γ-point phonons, permittivity and Born charges with their ground state (30 atoms, 36 k-points, further k-points of its own for the field's response): 5.0 min on 16 vCPUs (Intel Xeon)."]}}